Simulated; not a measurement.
{"formula": "CsAg2NbBr8", "space_group": "P-1", "property": "effective masses", "method": {"name": "r²SCAN+rVV10 without spin–orbit coupling or phonons, as the bare bands' conductivity masses, averaged over each edge's carriers at 300 K", "program": "The DFT code and BoltzTraP2 26.3.1"}, "notes": ["A carrier's mass is the harmonic mean over directions.", "The distance to the next band is the least at one k-point, among the states within 0.1 eV of the edge.", "Coordinates of k are in the reciprocal axes of the conventional cell.", "The remaining notes are on the crystal's structure and ground state.", "r²SCAN+rVV10 puts Cu's and Ag's filled d levels too high, so such a compound's gap is typically 1 to 2 eV too narrow, and can close."], "caution": "Some of these results are doubtful; see the notes after them.", "values": {"electron_mass_mₑ": 1.2, "electron_masses_by_direction_mₑ": {"at 12° from the normal to the bc plane": 0.63, "at 13° from c": 1.2, "at 13° from the normal to the ac plane": 7.0}, "electron_density_of_states_mass_mₑ": 1.3, "effective_density_of_conduction_states_at_300_K_per_cm3": 3.8e+19, "conduction_bottom_at": "zone-boundary point k = (0.5, 0, −0.5)", "distance_to_the_next_conduction_band_eV": 0.23, "hole_mass_mₑ": 1.0, "hole_masses_by_direction_mₑ": {"at 16° from b": 0.41, "at 13° from [111]": 2.1, "at 16° from [10−1]": 18}, "hole_density_of_states_mass_mₑ": 1.8, "effective_density_of_valence_states_at_300_K_per_cm3": 6.1e+19, "valence_top_at": "zone-boundary point k = (0.5, 0, −0.5)", "distance_to_the_next_valence_band_eV": 0.75}, "structure": {"cell": {"a": 6.545, "b": 7.416, "c": 8.685, "alpha": 105.88, "beta": 99.84, "gamma": 87.73}, "sites": [["Cs", "1a", 0, 0, 0], ["Ag", "2i", 0.4606, 0.5107, 0.1843], ["Nb", "1g", 0, 0.5, 0.5], ["Br", "2i", 0.0392, 0.5176, 0.2152], ["Br", "2i", 0.1923, 0.8051, 0.6184], ["Br", "2i", 0.3342, 0.3162, 0.5181], ["Br", "2i", 0.519, 0.7901, 0.055]], "relaxed_in": "r²SCAN+rVV10", "starting_structure": "a calculated one from the Alexandria database"}, "ground_state": {"method": "r²SCAN+rVV10", "program": "dft", "energy_above_hull_meV_per_atom": 79, "magnetic_order": "none"}, "notes_on_the_results": {"notes": ["The gap of these bands, 0.25 eV, is well under HSE06's with spin–orbit coupling, 0.76, so their edges may be other states than the real ones, or have other shapes."], "on_the_method": {"known_error": "These bands' gap is far from HSE06's, which our tests don't cover, and a light band's mass can then be off by a factor of two or more."}}, "run_times": {"this_property": ["r²SCAN+rVV10 single point with band energies, 5 runs (12 atoms, 60 k-points): from 18 s (bands at 76 k-points) to 44 s (bands at 320 k-points) on 16 vCPUs (Intel Xeon), summing to 2.3 min.", "BoltzTraP2, band interpolation and Boltzmann transport (12 atoms, 4 bands, 583 irreducible k-points): 8 s on 4 vCPUs (AMD EPYC).", "Together these used 38 vCPU-minutes."]}}